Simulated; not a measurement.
{"formula": "RbMgAuS2", "space_group": "Cmme", "property": "relaxed structure and formation energy", "method": {"name": "r²SCAN+rVV10", "program": "dft"}, "notes": ["A learned potential took the relaxation's first steps, and DFT finished it. No distortion of lower symmetry was looked for, except any that an order of spins or orbitals brings, so the crystal may be unstable against one.", "The values with spin–orbit coupling rest on a further run, with no atom moved. All the others leave it out.", "The hull is built from a list of measured and predicted phases of these elements, in the same method. Most of those were relaxed by a learned potential and then loosely by DFT, which in a few left the potential's cell as it was.", "In our tests the cohesive energies of 22 transition metals missed by 0.4 eV per atom on average, and a compound carries its elements' errors in proportion.", "The formation energy is relative to bcc Rb, hcp Mg, fcc Au and orthorhombic S₈.", "Our list of phases has no other structure of this formula, so none was compared.", "The gap in r²SCAN+rVV10 is typically 20 to 30% too narrow, by our tests.", "With spin–orbit coupling a gap in r²SCAN+rVV10 is usually too narrow, so it needn't be nearer the real one than the gap without."], "structure": {"cell": {"a": 6.29, "b": 13.728, "c": 5.797}, "sites": [["Rb", "4g", 0, 0.25, 0.2798], ["Mg", "4a", 0.25, 0, 0], ["Au", "4d", 0, 0, 0.5], ["S", "8m", 0, 0.1116, 0.8014]], "relaxed_in": "r²SCAN+rVV10", "before_relaxation": {"source": "a calculated one, made by putting other elements into a structure from the Materials Project or the Crystallography Open Database and relaxing it with the learned potential PET-OMat", "space_group": "Cmme", "cell": {"a": 6.466, "b": 13.989, "c": 5.911}, "sites": [["Rb", "4g", 0, 0.25, 0.2748], ["Mg", "4a", 0.25, 0, 0], ["Au", "4d", 0, 0, 0.5], ["S", "8m", 0, 0.108, 0.8017]]}}, "values": {"formation_energy_eV_per_atom": -1.176, "energy_above_hull_meV_per_atom": 15, "cohesive_energy_eV_per_atom": 3.7, "band_gap_eV": 2.45, "gap_is_direct": true, "least_direct_gap_eV": 2.45, "density_g_per_cm3": 4.92, "volume_Å3_per_atom": 25.03, "magnetic_order": "none", "formation_energy_with_spin_orbit_eV_per_atom": -1.169, "band_gap_with_spin_orbit_eV": 2.23, "least_direct_gap_with_spin_orbit_eV": 2.24, "dimensions_of_bonding": 3, "is_polar": false, "nearest_neighbours_Å": {"Au–S": 2.32, "Mg–S": 2.48, "Rb–S": 3.36}, "neighbours": {"Rb": "8 S (2 at 3.36, 2 at 3.57 and 4 at 3.70 Å) and 2 Au at 3.66 Å [distorted RbS₈ cube]", "Mg": "4 S at 2.48 Å [MgS₄ tetrahedron, angles 101 to 125°]", "Au": "2 S at 2.32 Å (180° apart)", "S": "1 Au at 2.32 Å, 2 Mg at 2.48 Å and 4 Rb (1 at 3.36, 1 at 3.57 and 2 at 3.70 Å)"}, "shortest_distances_of_other_pairs_Å": {"Mg–Mg": 3.14, "Au–Au": 3.14, "Mg–Au": 3.3}, "lowest_mixture_of_other_formulas": [{"formula": "RbAuS", "space_group": "Cmcm", "share_of_atoms": 0.6, "formation_energy_eV_per_atom": -0.852, "structure_is_from": "the Materials Project"}, {"formula": "MgS", "space_group": "Fm-3m", "share_of_atoms": 0.4, "formation_energy_eV_per_atom": -1.699, "structure_is_from": "the Materials Project"}], "energy_above_that_mixture_meV_per_atom": 15}, "notes_on_the_results": {"notes": ["Through its 4 S, Mg shares edges with 2 Mg. That count leaves out Rb and Au.", "No moments survive from a start with parallel spins.", "The band gap is direct, at the zone-boundary point k = (0, 1, 0). The valence bands are as high at Γ, to within 0.01 eV. Here k is in the reciprocal axes of the conventional cell."], "on_the_method": {"known_error": "On compounds with a large volume per atom in our tests, it missed measured formation enthalpies by 0.06 eV per atom and volumes by 1.7% on average. Its competing phases and elements may have used any of our builds. Put on one zero, their energies agreed within 0.13 meV per atom in nine of ten, but about one magnetic run in fifty ended in another state."}}, "run_times": {"relaxation_and_ground_state": ["r²SCAN+rVV10 single point, 3 runs (10 atoms): from 15 s (36 k-points, spin-polarised) to 17 s (160 k-points) on 4 vCPUs (Intel Xeon), summing to 48 s.", "r²SCAN+rVV10 relaxation (10 atoms, 36 k-points, 5 steps): 20 s on 4 vCPUs (Intel Xeon).", "r²SCAN+rVV10 single point with band energies (10 atoms, 36 k-points, bands at 72 k-points): 10 s on 16 vCPUs (Intel Xeon).", "r²SCAN+rVV10 single point with band energies, 2 runs (10 atoms, 36 k-points): 22 s (bands at 7 k-points) and 23 s (bands at 25 k-points) on 4 vCPUs (Intel Xeon).", "r²SCAN+rVV10+SOC single point with band energies, 2 runs (10 atoms, 36 k-points): 10 s (with a search for the band edges over many further k-points) and 14 s (bands at 12 k-points) on 16 vCPUs (Intel Xeon).", "Together these used 17 vCPU-minutes."]}}